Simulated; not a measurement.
{"formula": "Fr2NaEuBr6", "space_group": "Fm-3m", "property": "magnetic ground state among collinear orders", "method": {"name": "r²SCAN+rVV10", "program": "dft", "known_error": "On compounds whose moments are Eu's in our tests, it told rightly whether a magnet has a net moment or is an antiferromagnet in 40 of 65, gave a net moment to 25 of the 51 antiferromagnets, and gave moments to all 6 that have no magnetic order."}, "notes": ["The moments are spins alone, and a site's is that within a sphere whose radius is about 0.4 of its atom's shortest bond.", "The values with spin–orbit coupling rest on a further run, with no atom moved and the spins started along c. All the others leave it out.", "Nearly all the compounds of Fr from which the hull is built are copies of like elements' compounds, so a missing competing phase is likelier than usual.", "r²SCAN puts Eu's filled 4f levels too high, which narrows the gap of a compound of divalent Eu or closes it, and its volume can be 5% too small. It also binds trivalent Eu too weakly, by about 0.6 eV for each Eu atom beyond its usual error, in our test against measurement.", "Beside the open 4f shell of trivalent Ce, Eu or Yb, the gap in r²SCAN+rVV10 usually opens at the 4f levels, and was 4 to 8 times too narrow in our tests on five oxides."], "caution": "Some of these results are doubtful; see the notes after them.", "values": {"magnetic_order": "antiferromagnetic", "kind_of_order_is_decided_in_this_method": false, "net_moment_μB_per_formula_unit": 0.0, "site_moments_μB": {"Eu": [6.23, -6.23], "Br": [0.04, -0.04]}, "with_spin_orbit": {"sizes_of_spin_moments_μB": {"Eu": 6.2}}, "without_it_on_the_same_k_points": {"sizes_of_spin_moments_μB": {"Eu": 6.23}}, "list_of_orders_from_another_structure_or_filling": [{"order": "the ground state's order (spins opposed in all of the Eu–Eu pairs at 7.97 Å)", "energy_meV_per_magnetic_atom": -1.0}, {"order": "spins opposed in 1/3 of the Eu–Eu pairs at 7.97 Å", "energy_meV_per_magnetic_atom": -0.6}, {"order": "parallel spins", "energy_meV_per_magnetic_atom": 0}]}, "structure": {"cell": {"a": 11.348}, "sites": [["Fr", "8c", 0.25, 0.25, 0.25], ["Na", "4a", 0, 0, 0], ["Eu", "4b", 0.5, 0.5, 0.5], ["Br", "24e", 0.2509, 0, 0]], "relaxed_in": "r²SCAN+rVV10", "starting_structure": "a guess, made by putting other elements into another crystal's structure, with its cell estimated from like compounds, by learned potentials and a fit to DFT's volumes"}, "ground_state": {"method": "r²SCAN+rVV10", "program": "dft", "energy_above_hull_meV_per_atom": 0}, "notes_on_the_results": {"notes": ["By their coarse meshes of k-points, the list's energies can be several meV off.", "The runs in the list of orders had another structure, spin state or filling of the orbitals than the ground state, so their energies don't measure the coupling of its spins.", "Its Eu has a moment of about 6 μB, which marks it as trivalent, or nearly so. The real trivalent ion has no moment in its ground state, since its orbital moment, which is left out here, cancels its spin. r²SCAN+rVV10 also puts its one empty majority-spin 4f level at or just above the Fermi level, which closes any real gap or makes it far too narrow.", "The magnetic order is undecided, since the lowest states are too close to rank with confidence. One of them has a net moment of 6.0 μB per formula unit, and the values are for another. Spins are opposed in half of the Eu–Eu pairs at 8.02 Å and in all at 11.35 Å. The spins form alternating (111) layers, 6.6 Å apart. With its spins parallel, the net moment is 6.00 μB per formula unit, which counts the spin outside the spheres too. The spins lie 8.0 Å or more apart and hardly couple, so they would be paramagnetic at all but the lowest temperatures.", "This is the lowest state found from ten collinear starts. The list's distances and energies, per Eu, are from rougher runs with fewer k-points, on one structure close to the final one. With the two compared states relaxed and with the full k-points, this state lies 0.8 meV per Eu below parallel spins.", "Parallel spins gain 152 meV per Eu on leaving the crystal's symmetry, under which the electrons share a degenerate level's orbitals equally. That comes from filling some of those orbitals rather than others, together with the distortion, and mostly from the filling if the atoms hardly move. The comparison of the orders allows for it.", "Spin–orbit coupling, which the search of orders leaves out, splits an f shell's levels by itself, so the real crystal may gain nothing by distorting.", "A distortion to a lower symmetry strains the crystal by up to 1.3%, which is averaged out in the structure that is given."]}}